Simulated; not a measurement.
{"formula": "Fr2CuMnS4", "space_group": "Fddd", "property": "electric field gradients and quadrupole couplings", "method": {"name": "r²SCAN+rVV10", "program": "dft", "known_error": "In our tests on 74 crystals, none a known magnet or with a U, 83 quadrupole couplings lay typically 10% from the measured ones, but small ones can be far off, and in four salts with nearly degenerate d orbitals Fe's Mössbauer splittings were mostly 1.6 to 3 times too large."}, "notes": ["The gradients are for atoms at rest. Vzz is the tensor's principal value of largest size. A coupling is the size of eQVzz/h, for the isotope's tabulated quadrupole moment Q (Stone, IAEA, INDC(NDS)-0833, 2021).", "We haven't compared a gradient at Fr with measurement, so the known error doesn't cover it.", "The gradients are those of the magnetic state, whose order, uneven filling of the orbitals or slight distortion can give a site a gradient or an asymmetry that the structure's symmetry forbids. Where it makes a site's atoms differ, the largest is given. An NQR line leaves out the hyperfine field of that order, which would split it.", "The values leave out spin–orbit coupling.", "The remaining notes are on the crystal's structure and ground state.", "Nearly all the compounds of Fr from which the hull is built are copies of like elements' compounds, so a missing competing phase is likelier than usual.", "Without a U, the gap in r²SCAN+rVV10 of a compound with moments on an open d shell can be several times too narrow.", "r²SCAN+rVV10 can choose the wrong magnetic order, or give one to a crystal that really has none."], "caution": "Some of these results are doubtful; see the notes after them.", "structure": {"origin_choice": 2, "cell": {"a": 5.546, "b": 13.854, "c": 24.305}, "sites": [["Fr", "16g", 0.125, 0.125, 0.3012], ["Cu", "8a", 0.125, 0.125, 0.125], ["Mn", "8b", 0.125, 0.125, 0.625], ["S", "32h", 0.1056, 0.2874, 0.8254]], "relaxed_in": "r²SCAN+rVV10", "starting_structure": "a guess, made by putting other elements into another crystal's structure, with its cell estimated from like compounds, by learned potentials and a fit to DFT's volumes"}, "values": {"sites": {"Fr": {"Vzz_1e21_V_per_m2": 14.9, "asymmetry": 0.86}, "Cu": {"Vzz_1e21_V_per_m2": -0.45, "asymmetry": 0.09, "Vzz_axis": "along a", "isotope": "63Cu", "quadrupole_coupling_size_MHz": 2.37, "highest_NQR_line_MHz": 1.19}, "Mn": {"Vzz_1e21_V_per_m2": 0.34, "asymmetry": 0.2, "isotope": "55Mn", "quadrupole_coupling_size_MHz": 2.73, "highest_NQR_line_MHz": 0.814}, "S": {"Vzz_1e21_V_per_m2": -6.8, "asymmetry": 0.91, "isotope": "33S", "quadrupole_coupling_size_MHz": 11.4, "highest_NQR_line_MHz": 6.45}}}, "ground_state": {"method": "r²SCAN+rVV10", "program": "dft", "energy_above_hull_meV_per_atom": 17, "magnetic_order": "ferromagnetic", "kind_of_order_is_decided_in_this_method": false}, "notes_on_the_results": {"notes": ["By Löwdin's projections, Cu's d orbitals hold 9.64 electrons, and dxy + dx²−y² − (dxz + dyz)/2 − dz² is +0.04, with z along the axis of Vzz. These counts move charge from anions to cations, so they compare only between sites with like neighbours, and to about 0.03 electron. A positive imbalance makes Vzz more positive, but uneven p orbitals, which aren't counted, often outweigh it.", "Where the asymmetry is near 1, Vzz's sign and axis say little.", "The remaining notes are on the crystal's structure and ground state.", "The magnetic order is undecided, since the lowest states are too close to rank with confidence."]}, "run_times": {"this_property": ["r²SCAN+rVV10 single point with electric field gradients (16 atoms, 192 k-points, spin-polarised): 1.9 min on 16 vCPUs (Intel Xeon).", "r²SCAN+rVV10 single point (16 atoms, 192 k-points, spin-polarised): 46 s on 16 vCPUs (AMD EPYC).", "Together these used 43 vCPU-minutes."]}}